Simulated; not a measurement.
{"formula": "Sr5Si2N6", "space_group": "C2/c", "property": "large polarons", "method": {"name": "r²SCAN, by Fröhlich's model and Feynman's solution of it, from the band masses, the Born charges and the vibrations at Γ", "program": "dft", "known_error": "In our tests on six simple semiconductors and halides, the electrons' coupling lay within 20% of the value that follows from measurements in five (listed by Devreese, arXiv:cond-mat/0004497) and was half of it in CuCl (whose measured phonon we took from memory), and holes, edges of d or f bands and compounds of Pb, Bi or Po weren't tested."}, "notes": ["Masses are in electron masses, at the polar phonons' energy from each band edge, and α is the Fröhlich coupling. The model leaves out short-range forces, which can trap a carrier whatever its α.", "Here k is in the reciprocal vectors of the cell that is given.", "The remaining notes are on the crystal's structure and ground state.", "The gap in r²SCAN is typically 20 to 30% too narrow, by our tests."], "caution": "The crystal's structure or ground state is in some doubt; see the notes after the results.", "values": {"electron_frohlich_coupling": 1.88, "electron_polaron_binding_meV": 84, "electron_polaron_mass_m_e": 0.63, "hole_frohlich_coupling": 3.67, "hole_polaron_binding_meV": 168, "hole_polaron_mass_m_e": 3.9, "mean_longitudinal_polar_phonon_meV": 43}, "structure": {"cell": {"a": 10.138, "b": 6.47, "c": 13.371, "beta": 100.31}, "sites": [["Sr", "4e", 0, 0.1136, 0.25], ["Sr", "8f", 0.0596, 0.2359, 0.9955], ["Sr", "8f", 0.155, 0.4233, 0.7145], ["Si", "8f", 0.2247, 0.3649, 0.4258], ["N", "8f", 0.0653, 0.4485, 0.3745], ["N", "8f", 0.1525, 0.055, 0.6437], ["N", "8f", 0.2226, 0.083, 0.4416]], "relaxed_in": "r²SCAN", "starting_structure": "a calculated one from the Materials Project"}, "ground_state": {"method": "r²SCAN", "program": "dft", "energy_above_hull_meV_per_atom": 0, "magnetic_order": "none"}, "notes_on_the_results": {"notes": ["ε∞ is 4.94 and ε₀ is 20.2, and 1/ε∞ − 1/ε₀, as a mean over directions, is 0.151. The longitudinal polar modes that screen most lie between 13 and 106 meV. One mean stands for them only roughly.", "Electrons, at Γ: the conductivity mass is 0.44, and α uses ⟨√m⟩² = 0.43. Summed over the polar modes, α is 1.88, and with a mean phonon of 44 meV the length √(ħ/2mω) is 14.3 Å. The polaron is bound by 83.7 meV, and its mass is 0.63.", "Holes, at the zone-boundary point k = (1, 0, 0): the conductivity mass is 1.4, and α uses ⟨√m⟩² = 1.7. Summed over the polar modes, α is 3.67, and with a mean phonon of 44 meV the length √(ħ/2mω) is 7.2 Å. The polaron is bound by 168 meV, and its mass is 3.9. With the band's anisotropy, the coupling adds to the polaron's mass, to first order, as α = 4.63 would in a round band. By direction and band, the masses run from about 0.63 to 4.5 or more, so one mass stands for them only roughly.", "Each band within 0.12 eV of an edge is calculated out to 0.4 Å⁻¹ from it, and interpolated smoothly between the calculated directions. The conductivity mass is from the carriers' mean squared speed in those bands, by Boltzmann's weights. Their kT is set to two fifths of the phonons' energy, so that a parabolic band's current would be carried at that energy.", "For the coupling and the range of masses, a band is taken as a parabola in each direction, which understates α and the polaron's mass where it flattens further out. Where it doesn't reach the phonons' energy, the parabola is fitted where it comes nearest to that, and is rough. In the coupling, a split-off band counts by its Boltzmann factor at 300 K, or is left out if it's over 0.04 eV away and flat in some direction. A polaron's mass is the conductivity mass times the factor that Feynman's whole solution gives for the ellipsoid that best fits its band.", "The remaining notes are on the crystal's structure and ground state.", "Learned potentials relaxed some other structures of this formula and put them higher, and DFT didn't calculate them, so one may still be lower."]}, "run_times": {"this_property": ["r²SCAN DFPT Γ-point phonons, permittivity and Born charges with their ground state (26 atoms, 36 k-points, further k-points of its own for the field's response): 47 s on 16 vCPUs (AMD EPYC).", "r²SCAN single point with band energies, 2 runs (26 atoms, 24 k-points, bands at 105 k-points): 22 to 33 s each on 16 vCPUs (Intel Xeon).", "Together these used 27 vCPU-minutes."]}}